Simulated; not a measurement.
{"formula": "ZnV2O4", "space_group": "I4_1/a", "property": "a calculation that gave no result", "of": {"calculation": "a slab", "settings": {"faces": 3, "most_electrons": 3000, "hybrid_electrons": 1650, "states": true, "thickness": 12, "hybrid": true}}, "method": {"name": "a slab, for the crystal as relaxed in r²SCAN+U (U = 1 eV on V)", "program": "dft"}, "notes": ["The remaining notes are on the crystal's structure and ground state.", "In our tests on oxides, the gap in r²SCAN with a U missed measured ones by 0.5 eV on average, and was about as often too wide as too narrow.", "r²SCAN+U can choose the wrong magnetic order, or give one to a crystal that really has none.", "With a U, an order of the d orbitals can distort a crystal far more than it really does."], "structure": {"origin_choice": 2, "cell": {"a": 5.976, "c": 8.332}, "sites": [["Zn", "4a", 0, 0.25, 0.125], ["V", "8d", 0, 0, 0.5], ["O", "16f", 0.0077, 0.0194, 0.7397]], "relaxed_in": "r²SCAN+U (U = 1 eV on V)", "starting_structure": "a measured one from the Crystallography Open Database"}, "ground_state": {"method": "r²SCAN+U", "program": "dft", "energy_above_hull_meV_per_atom": 0, "magnetic_order": "antiferromagnetic"}, "notes_on_the_results": {"notes": ["It was stopped before it finished.", "The remaining notes are on the crystal's structure and ground state.", "The crystal's relaxation began in space group Fd-3m with 14 atoms in the primitive cell, and didn't keep that symmetry."]}, "run_times": {"this_calculation": ["The learned potential PET-OMat, first guess at the structure, which DFT may not use (28 atoms): 13 s on 4 vCPUs (Intel Xeon).", "The learned potential PET-OMat, screening and relaxations of candidate slabs, 4 runs: from 59 s (at most 96 atoms, 1 face) to 11 min (at most 200 atoms, 9 faces) on 16 vCPUs (Intel Xeon), summing to 16 min.", "r²SCAN+U relaxation in a fixed cell, with its SCF unconverged, 2 runs (84 atoms, 4 k-points, spin-polarised, cell with vacuum): 8.5 to 9.1 min each on 16 vCPUs (AMD EPYC).", "r²SCAN+U relaxation in a fixed cell, with its SCF unconverged (140 atoms, 12 k-points, spin-polarised, cell with vacuum): 2.3 h on 32 vCPUs (AMD EPYC).", "HSE06 single point with band energies (28 atoms, 32 k-points, bands at 1 k-point, spin-polarised): 3.5 min on 16 vCPUs (AMD EPYC).", "r²SCAN+U relaxation in a fixed cell, 6 runs (spin-polarised): from 3.8 min (28 atoms, 40 k-points, 7 steps) to 35 min (84 atoms, 6 k-points, cell with vacuum, 8 steps) on 16 vCPUs (AMD EPYC), summing to 94 min.", "r²SCAN+U relaxation in a fixed cell, 5 runs (spin-polarised, cell with vacuum): from 33 min (140 atoms, 4 k-points, 10 steps) to 3.4 h (84 atoms, 4 k-points, 17 steps) on 32 vCPUs (AMD EPYC), summing to 9.7 h.", "r²SCAN+U single point, with its SCF unconverged, 2 runs (140 atoms, spin-polarised, cell with vacuum): 56 min (9 k-points) and 1.8 h (8 k-points) on 32 vCPUs (AMD EPYC).", "r²SCAN+U single point, with its SCF unconverged, 2 runs (84 atoms, 16 k-points, spin-polarised, cell with vacuum): 69 to 86 min each on 16 vCPUs (AMD EPYC).", "r²SCAN+U single point, 9 runs (spin-polarised): from 20 s (28 atoms, 54 k-points) to 58 min (84 atoms, 16 k-points, cell with vacuum) on 16 vCPUs (AMD EPYC), summing to 1.9 h.", "r²SCAN+U single point, 2 runs (28 atoms, spin-polarised): 58 s (48 k-points) and 1.7 min (40 k-points) on 4 vCPUs (AMD EPYC).", "r²SCAN+U single point, 9 runs (spin-polarised): from 7.6 min (28 atoms, 840 k-points) to 4.4 h (84 atoms, 100 k-points, cell with vacuum) on 32 vCPUs, summing to 8.3 h.", "r²SCAN+U single point with band energies (28 atoms, 32 k-points, bands at 1 k-point, spin-polarised): 66 s on 4 vCPUs (AMD EPYC).", "r²SCAN+U single point with band energies, 2 runs (140 atoms, bands at 20 k-points, spin-polarised, cell with vacuum): 61 min (16 k-points) and 83 min (9 k-points) on 32 vCPUs (Intel Xeon).", "r²SCAN+U single point, out of memory, 5 runs (spin-polarised, cell with vacuum): from 5 s (84 atoms, 16 k-points) to 3.3 min (140 atoms, 60 k-points) on 32 vCPUs, summing to 3.9 min.", "HSE06 single point, with its SCF unconverged, 3 runs (84 atoms, 4 k-points, spin-polarised, cell with vacuum): 8.8 to 18 min each on 32 vCPUs (AMD EPYC), summing to 39 min.", "HSE06 single point (84 atoms, 4 k-points, spin-polarised, cell with vacuum): 3.4 h on 32 vCPUs (AMD EPYC).", "r²SCAN+U relaxation in a fixed cell, out of memory (140 atoms, 12 k-points, spin-polarised, cell with vacuum): 23 s on 32 vCPUs (AMD EPYC).", "Together these used 1050 vCPU-hours."]}}